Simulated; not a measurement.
{"formula": "Y6PtO12", "space_group": "R-3", "property": "phonon spectrum", "method": {"name": "harmonic phonons by finite displacements in r²SCAN", "program": "The DFT code for the forces and phonopy 4.13 for the interpolation, with our own scripts for the force constants and sums", "known_error": "In our tests on crystals that r²SCAN makes magnetic metals, the highest optical frequency at Γ, without any longitudinal shift, was typically 4% from the measured one and at worst 19% (12 crystals), but it gave a stable ferromagnet (hcp Co) a large imaginary mode in two programs."}, "notes": ["The force constants are from frozen waves at 8 distinct wavevectors, on a superlattice that is at least 12 Å across.", "Its magnetic state has less symmetry than its space group, as has any distortion that comes with it, which can split modes, and where it makes two kinds of one named point, the softer is listed.", "The electrons are smeared by 0.15 eV, which weakens any anomaly that comes from the Fermi surface.", "The sums over the modes are given whether or not the crystal survives to each temperature, and leave out anharmonicity, thermal expansion, the electrons' part and the spins' part.", "The k-points can move a metal's low modes far: in our tests a denser mesh raised one by half in one metal, and made a large imaginary one real in another.", "The spectrum is that of this magnetic state, and weak moments that the real metal lacks could hide an instability.", "An instability that the Fermi surface causes between the calculated wavevectors could be missed, as could a weak one to a uniform strain.", "The Debye temperature is that of a Debye spectrum with the same mean frequency, and can lie far from the usual one, which rests on the sound waves.", "The dispersion's lines are in the reciprocal axes of the conventional cell, and run from Γ up to the wave that doubles the primitive cell. A point with * is interpolated, which is least sure for the lowest branches, and can make a real mode imaginary. The moments make some equivalent directions unlike. Each line is only one of those, and its indices don't say which.", "Wavevectors q are in the reciprocal axes of the conventional cell. After ≡ comes the shortest equivalent one.", "The values leave out spin–orbit coupling.", "The remaining notes are on the crystal's structure and ground state.", "The ground state's two gaps alone don't show whether spin–orbit coupling has inverted the bands.", "Without a U, r²SCAN can turn an insulating oxide or halide with moments into a metal.", "The magnetic orders were compared without spin–orbit coupling, which is strong on Pt, and can change which is lowest.", "r²SCAN can give a metal moments that are too large, or that the real one lacks, and can choose the wrong order."], "caution": "Some of these results are doubtful; see the notes after them.", "values": {"has_imaginary_modes": false, "highest_frequency_cm-1": 661, "optical_frequencies_at_gamma_cm-1": [104, 116, 123, 128, 133, 136, 147, 151, 162, 165, 165, 167, 197, 211, 214, 216, 221, 244, 247, 267, 273, 274, 278, 293, 304, 326, 336, 344, 345, 351, 366, 369, 373, 378, 379, 383, 394, 401, 412, 422, 427, 456, 497, 518, 529, 531, 532, 549, 566, 575, 588, 620, 625, 641], "frequencies_at_zone_boundary_cm-1": {"q = (0, 1/2, 1)": [68, 92, 104, 105, 112, 118, 126, 135, 138, 145, 147, 160, 161, 170, 176, 180, 195, 195, 208, 217, 229, 244, 256, 262, 286, 288, 309, 316, 316, 325, 332, 339, 342, 349, 354, 368, 370, 397, 402, 402, 405, 423, 443, 455, 470, 488, 509, 512, 526, 530, 554, 558, 606, 608, 613, 617, 661], "q = (1/2, 0, 1/2)": [77, 84, 89, 92, 109, 119, 123, 133, 134, 143, 149, 160, 162, 166, 175, 183, 198, 207, 214, 233, 234, 248, 263, 268, 284, 299, 309, 316, 321, 324, 331, 335, 348, 350, 361, 371, 377, 377, 404, 405, 406, 423, 440, 458, 469, 483, 496, 507, 533, 534, 550, 567, 583, 603, 612, 629, 656], "q = (0, 0, 3/2) ≡ (0, 1, 1/2)": [101, 103, 109, 112, 122, 125, 129, 129, 132, 146, 151, 155, 159, 160, 170, 176, 188, 199, 199, 205, 216, 247, 257, 258, 284, 292, 295, 310, 324, 324, 336, 345, 351, 357, 364, 368, 375, 376, 390, 419, 422, 432, 434, 444, 463, 479, 497, 521, 523, 547, 554, 570, 600, 613, 615, 636, 654]}, "dispersion_cm-1": {"(ζ, 0, 0)": {"ζ = 0": [0, 0, 0, 104, 116, 123, 128, 133, 136, 147, 151, 162, 165, 165, 167, 197, 211, 214, 216, 221, 244, 247, 267, 273, 274, 278, 293, 304, 326, 336, 344, 345, 351, 366, 369, 373, 378, 379, 383, 394, 401, 412, 421, 427, 456, 497, 518, 529, 531, 532, 549, 566, 575, 588, 620, 625, 641], "ζ = 3/4*": [82, 92, 93, 107, 111, 115, 126, 133, 138, 145, 153, 159, 160, 163, 179, 183, 189, 202, 208, 217, 222, 244, 256, 263, 289, 296, 308, 319, 320, 327, 333, 336, 341, 349, 356, 368, 372, 382, 398, 402, 416, 437, 441, 443, 459, 488, 507, 509, 519, 534, 553, 569, 599, 613, 616, 622, 656], "ζ = 3/2": [70, 93, 105, 106, 112, 119, 128, 131, 138, 144, 149, 158, 159, 167, 176, 181, 196, 203, 210, 220, 227, 240, 255, 260, 296, 303, 306, 312, 322, 329, 333, 338, 340, 341, 363, 367, 371, 392, 396, 401, 406, 427, 441, 451, 474, 490, 505, 508, 532, 548, 549, 558, 607, 609, 615, 623, 647]}, "(ζ, ζ, 0)": {"ζ = 0": [0, 0, 0, 104, 116, 123, 128, 133, 136, 147, 151, 162, 165, 165, 167, 197, 211, 214, 216, 221, 244, 247, 267, 273, 274, 278, 293, 304, 326, 336, 344, 345, 351, 366, 369, 373, 378, 379, 383, 394, 401, 412, 421, 427, 456, 497, 518, 529, 531, 532, 549, 566, 575, 588, 620, 625, 641], "ζ = 1/3*": [64, 73, 99, 111, 116, 119, 125, 129, 134, 147, 153, 153, 165, 169, 174, 185, 198, 203, 205, 222, 231, 244, 261, 267, 284, 293, 302, 306, 325, 325, 329, 340, 344, 352, 357, 364, 376, 395, 397, 401, 411, 417, 445, 455, 469, 486, 499, 513, 521, 531, 560, 565, 597, 600, 614, 623, 655], "ζ = 1/2": [68, 92, 104, 105, 112, 118, 126, 135, 138, 145, 147, 160, 161, 170, 176, 180, 195, 195, 208, 217, 229, 244, 256, 262, 286, 288, 309, 316, 316, 325, 332, 339, 342, 349, 354, 368, 370, 397, 402, 402, 405, 423, 443, 455, 470, 488, 509, 512, 526, 530, 554, 558, 606, 608, 613, 617, 661]}, "(0, 0, ζ)": {"ζ = 0": [0, 0, 0, 104, 116, 123, 128, 133, 136, 147, 151, 162, 165, 165, 167, 197, 211, 214, 216, 221, 244, 247, 267, 273, 274, 278, 293, 304, 326, 336, 344, 345, 351, 366, 369, 373, 378, 379, 383, 394, 401, 412, 421, 427, 456, 497, 518, 529, 531, 532, 549, 566, 575, 588, 620, 625, 641], "ζ = 3/4*": [83, 83, 94, 103, 110, 117, 119, 121, 137, 145, 147, 159, 163, 165, 180, 188, 190, 198, 217, 219, 228, 253, 257, 259, 298, 306, 307, 314, 319, 320, 330, 339, 344, 358, 360, 362, 379, 386, 403, 405, 410, 415, 444, 445, 449, 493, 506, 520, 525, 536, 542, 574, 596, 600, 623, 632, 646], "ζ = 3/2": [101, 103, 109, 112, 122, 125, 129, 129, 132, 146, 151, 155, 159, 160, 170, 176, 188, 199, 199, 205, 216, 247, 257, 258, 284, 292, 295, 310, 324, 324, 336, 345, 351, 357, 364, 368, 375, 376, 390, 419, 422, 432, 434, 444, 463, 479, 497, 521, 523, 547, 554, 570, 600, 613, 615, 636, 654]}}, "density_of_states": {"bin_width_cm-1": 40, "percent_of_modes": [0, 2, 8, 11, 8, 7, 6, 7, 11, 8, 6, 4, 5, 5, 4, 5, 2]}, "mean_frequency_cm-1": 323, "mean_frequency_by_element_cm-1": {"Y": 183, "Pt": 196, "O": 403}, "debye_temperature_of_the_mean_frequency_K": 619, "widest_gap_cm-1": 0, "zero_point_energy_meV_per_atom": 60.0, "vibrational_free_energy_meV_per_atom": {"50 K": 60, "100 K": 58, "200 K": 49, "298 K": 32, "600 K": -59, "1000 K": -235}, "vibrational_entropy_J_per_K_mol_atoms": {"50 K": 1.1, "100 K": 4.8, "200 K": 13.2, "298 K": 20.5, "600 K": 35.9, "1000 K": 48.2}, "isochoric_heat_capacity_J_per_K_mol_atoms": {"50 K": 2.8, "100 K": 8.3, "200 K": 16.2, "298 K": 20.0, "600 K": 23.5, "1000 K": 24.4}, "isochoric_specific_heat_at_298_K_J_per_g_K": 0.412, "mean_on_site_force_constant_N_per_m": {"Y": 213, "Pt": 685, "O": 171}, "rms_displacement_along_one_axis_at_298_K_Å": {"Y": 0.068, "Pt": 0.054, "O": 0.081}, "rms_displacement_along_one_axis_at_0_K_Å": {"Y": 0.035, "Pt": 0.025, "O": 0.056}, "rms_displacement_by_axis_at_298_K_Å": {"Y": {"c": 0.067, "perpendicular to c": 0.068}, "Pt": {"c": 0.053, "perpendicular to c": 0.055}, "O": {"c": 0.078, "perpendicular to c": 0.083}}}, "structure": {"cell": {"a": 9.763, "c": 9.33}, "sites": [["Y", "18f", 0.0432, 0.2549, 0.6449], ["Pt", "3a", 0, 0, 0], ["O", "18f", 0.033, 0.2241, 0.4012], ["O", "18f", 0.0429, 0.1896, 0.8896]], "relaxed_in": "r²SCAN", "starting_structure": "a calculated one from the Alexandria database"}, "ground_state": {"method": "r²SCAN", "program": "dft", "energy_above_hull_meV_per_atom": 49, "magnetic_order": "ferromagnetic", "kind_of_order_is_decided_in_this_method": false}, "notes_on_the_results": {"notes": ["The zone's boundary is listed only where a wave doubles the cell. The softest mode there has 73% of its kinetic energy on Y and 27% on O.", "The spectrum has no gap wider than 6 cm⁻¹.", "It's calculated as a metal, without LO–TO splitting, so if the real crystal has a gap, the top of each band of modes may be too low.", "The forces are those of its calculated ferromagnetic order at 0 K.", "The remaining notes are on the crystal's structure and ground state.", "The magnetic order is undecided, since the lowest states are too close to rank with confidence.", "A distortion to a lower symmetry strains the crystal by up to 0.4% and shifts atoms by up to 0.03 Å, which is averaged out in the structure that is given.", "By the formula's charges, its Pt has four 5d electrons, and in an octahedron spin–orbit coupling usually leaves such an ion with no moment (J = 0). So the real crystal may well have no moments on Pt, and no order of them. In our tests K₂OsBr₆ and Ba₂YIrO₆ kept their moments even with the coupling, though both are really non-magnetic (Warzanowski et al., doi:10.1103/PhysRevB.108.125120, 2023; and Hammerath et al., arXiv:1707.06027, 2017).", "Spin–orbit coupling takes the ground state's largest spin moment from 0.61 to 0.38 μB."]}, "run_times": {"this_property": ["r²SCAN single point, 271 runs (spin-polarised): from 25 s (19 atoms, 192 k-points) to 2.6 min (38 atoms, 96 k-points) on 16 vCPUs (AMD EPYC), summing to 6.7 h.", "phonopy, phonon spectrum and thermal properties from given force constants (19 atoms): 3 s on 4 vCPUs (AMD EPYC).", "phonopy, phonon density of states from given force constants (19 atoms): 2 s on 4 vCPUs (AMD EPYC).", "phonopy, phonon dispersion from given force constants (19 atoms): 2 s on 4 vCPUs (AMD EPYC).", "Together these used 108 vCPU-hours."]}}